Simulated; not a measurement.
{"property": "how strain changes a point defect's energies", "host": "L1₂ Al3Sc", "formula": "Al3Sc", "defect": "Ag on a site of Sc", "symbol": "Ag_Sc", "method": "Plane-wave PAW DFT, in a supercell of 108 sites with 6×6×6 k-points, Methfessel–Paxton smearing of 0.2 eV and the defect's own symmetry, at 0 K and without vibrations, dispersion or spin–orbit coupling. It started on that site and was rattled and relaxed, and no other site was searched. PBEsol relaxed the atoms to 0.005 eV/Å without strain, and to 0.01 at each strain of the series. r²SCAN and RPBE each moved the atoms again, without strain. Each method has its own lattice and elastic constants, and its cutoff's middle is 390 eV in PBEsol, 450 eV in r²SCAN and 390 eV in RPBE. Each relaxed cell was searched for lower electronic states of that symmetry. A strained one starts from the unstrained structure and magnetic order, so another form may come lower under strain. Dipoles come from the stress less the perfect supercell's, averaged over the defect's own symmetry.", "known_error": "On about 4×4×4 k-points the main method (PBEsol, or RPBE in Fe, Co and Ni) missed 63 measured volumes of solutes and vacancies in elemental metals by just over 25% of their mean size on average, with every clear sign right, which narrowly fails a mark that was set beforehand. It was worst in iron and for both vacancies that were checked, whose contractions came out about twice the measured ones. No compound was checked. The series' departures from straight lines depend on the k-mesh, and are unsure.", "definitions": "Strain and stress are positive in tension. The conventional cell's a lies along x and its b in the plane of x and y, and tensors are listed as xx, yy, zz, yz, xz and xy. The elastic dipole is minus the formation energy's slope in the strain, with the atoms' chemical potentials fixed. The relaxation volume is that energy's slope in the pressure, where 1 Å³ is 6.24 meV/GPa. It's the crystal's change of volume at a fixed number of sites. An atom's listed neighbours are only its nearest, and may leave out bonds that are over about a tenth longer. Under biaxial strain the crystal is a film on the named plane with a free face, and under uniaxial stress a bar along the named direction with free sides, both by linear elasticity.", "notes": [], "host_crystal": {"space_group": "Pm-3m", "a_b_c_Å": {"PBEsol": [4.071, 4.071, 4.071], "r²SCAN": [4.086, 4.086, 4.086], "RPBE": [4.138, 4.138, 4.138]}, "volume_per_atom_Å3": {"PBEsol": 16.87, "r²SCAN": 17.06, "RPBE": 17.71}, "bulk_modulus_GPa": {"PBEsol": 92, "r²SCAN": 94, "RPBE": 83}, "elastic_constants_in_PBEsol_GPa": {"C11": 192, "C12": 42, "C44": 78}}, "structure_in_PBEsol": {"point_group_within_0.04_Å": "m-3m", "in_words": "One Ag has 12 Al at 2.86 Å, and lies on a site of Sc, which in the perfect crystal has 12 neighbours at a mean 2.88 Å.", "nearest_atoms_Å": ["Ag 0.00 0.00 0.00", "Al 0.00 2.02 2.02", "Al 2.02 0.00 2.02", "Al 2.02 2.02 0.00", "Al 0.00 -2.02 -2.02", "Al -2.02 -2.02 0.00", "Al 0.00 2.02 -2.02", "Al 2.02 0.00 -2.02", "Al -2.02 0.00 2.02", "Al -2.02 2.02 0.00", "Al -2.02 0.00 -2.02", "Al 0.00 -2.02 2.02", "Al 2.02 -2.02 0.00"]}, "Bader_charges_and_volumes_in_PBEsol": "Ag -0.87 e and 21.0 Å³; the perfect host's Al -0.36 e and 18.4 Å³; the perfect host's Sc +1.09 e and 12.2 Å³", "elastic_dipole_eV": {"PBEsol": [0.6, 0.6, 0.6, 0.0, 0.0, 0.0], "r²SCAN": [0.2, 0.2, 0.2, 0.0, 0.0, 0.0], "RPBE": [0.9, 0.9, 0.9, 0.0, 0.0, 0.0]}, "relaxation_volume_Å3": {"PBEsol": 1.0, "r²SCAN": 0.3, "RPBE": 1.7}, "slopes_of_the_formation_energy": {"meV_per_%_of_biaxial_strain": {"(0 0 1)": {"PBEsol": -9, "r²SCAN": -3, "RPBE": -13}}, "meV_per_%_of_strain_under_uniaxial_stress": {"[1 0 0]": {"PBEsol": -4, "r²SCAN": -1, "RPBE": -6}}}, "agreement_of_the_methods": "Each of the defect's volumes and slopes has 3 methods. Of the 2 that aren't close to zero, they agree on every sign, and their range is a median 79% of the largest size.", "series_in_PBEsol": {"hydrostatic_pressure": {"volume_change_%": [-1.5, 0.0, 1.5], "pressure_GPa": [1.42, 0.0, -1.33], "defect": {"change_in_formation_energy_meV": [8, 0, -9], "mean_distance_from_Ag_to_its_12_nearest_Al_Å": [2.848, 2.862, 2.877]}}, "biaxial_strain_on_(0 0 1)": {"strain_%": [-2.0, -1.0, 0.0, 1.0, 2.0], "stress_GPa": [-4.75, -2.26, 0.0, 2.05, 3.88], "volume_change_per_unit_strain": 1.56, "defect": {"change_in_formation_energy_meV": [-9, 2, 0, -15, -42], "mean_distance_from_Ag_to_its_12_nearest_Al_Å": [2.835, 2.849, 2.862, 2.876, 2.89]}}, "uniaxial_stress_along_[1 0 0]": {"strain_%": [-1.0, 0.0, 1.0], "stress_GPa": [-1.79, 0.0, 1.74], "volume_change_per_unit_strain": 0.64, "defect": {"change_in_formation_energy_meV": [0, 0, -8], "mean_distance_from_Ag_to_its_12_nearest_Al_Å": [2.857, 2.862, 2.868]}}}, "run_times": ["PBEsol relaxation, in the DFT code (108 atoms): 26 s on 32 vCPUs (AMD EPYC).", "PBEsol relaxation and search for lower states of the perfect supercell, in the DFT code (108 atoms): 32 s on 32 vCPUs (AMD EPYC).", "PBEsol relaxation and search for lower states, in the DFT code (108 atoms): 387 s on 32 vCPUs (Intel Xeon).", "PBEsol relaxations and searches for lower states under strain of the perfect supercell, in the DFT code, 3 runs (108 atoms): 64 to 221 s each on 32 vCPUs (AMD EPYC).", "PBEsol relaxations and searches for lower states under strain, in the DFT code, 3 runs (108 atoms): 675 to 1,041 s each on 32 vCPUs (AMD EPYC, Intel Xeon).", "PBEsol relaxations and searches for lower states under strain, in the DFT code, in which at least one calculation stopped for want of memory (108 atoms): 311 s on 32 vCPUs (AMD EPYC).", "r²SCAN relaxation and search for lower states of the perfect supercell, in the DFT code (108 atoms): 53 s on 32 vCPUs (AMD EPYC).", "r²SCAN relaxation and search for lower states, in the DFT code (108 atoms): 171 s on 32 vCPUs (AMD EPYC).", "RPBE relaxation and search for lower states of the perfect supercell, in the DFT code (108 atoms): 46 s on 32 vCPUs (AMD EPYC).", "RPBE relaxation and search for lower states, in the DFT code (108 atoms): 68 s on 32 vCPUs (AMD EPYC)."]}